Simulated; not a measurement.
{"formula": "Li2Cu2IrO6", "space_group": "C2/m", "property": "relaxed structure and formation energy", "method": {"name": "r²SCAN+U (U = 3 eV on Cu)", "program": "dft", "known_error": "On oxides, oxysalts and halides of mono- and divalent Cu in our tests, each left out of the fit of its elements' energies, it missed measured formation enthalpies by 0.02 eV per atom on average. Its competing phases and elements may have used any of our builds. Put on one zero, their energies agreed within 0.13 meV per atom in nine of ten, but about one magnetic run in fifty ended in another state."}, "notes": ["A learned potential took the relaxation's first steps, and DFT finished it. No distortion of lower symmetry was looked for, except any that an order of spins or orbitals brings, so the crystal may be unstable against one.", "The values with spin–orbit coupling rest on a further run, with no atom moved and the spins started along c. All the others leave it out.", "The hull is built from a list of measured and predicted phases of these elements, in the same method. Most of those were relaxed by a learned potential and then loosely by DFT, which in a few left the potential's cell as it was.", "The energies of the metals with a U, and of O₂, F₂ and Cl₂, each have a shift that is fitted to measured formation enthalpies.", "A label such as O1 counts that element's sites, in the structure's order.", "The formation energy is relative to bcc Li, Cu's fitted energy, fcc Ir and O₂'s fitted energy.", "Our list of phases has no other structure of this formula, so none was compared.", "Its gap is called direct or indirect in the zone of the magnetic cell, which is twice as large as the crystal's primitive cell and folds its bands.", "With spin–orbit coupling a gap in r²SCAN+U is usually too narrow, so it needn't be nearer the real one than the gap without.", "The magnetic orders were compared without spin–orbit coupling, which is strong on Ir, and can change which is lowest.", "r²SCAN+U can choose the wrong magnetic order, or give one to a crystal that really has none.", "Where Cu is beyond divalent, the gap and the moments can be false: r²SCAN with a U gave both to LaCuO₃, whose films are paramagnetic metals (Wang et al., arXiv:2504.07369, 2025)."], "caution": "Some of these results are doubtful; see the notes after them.", "values": {"formation_energy_eV_per_atom": -1.202, "energy_above_hull_meV_per_atom": 45, "band_gap_eV": 0.74, "gap_is_direct": false, "least_direct_gap_eV": 0.93, "density_g_per_cm3": 6.27, "volume_Å3_per_atom": 10.33, "magnetic_order": "antiferromagnetic", "kind_of_order_is_decided_in_this_method": true, "net_moment_μB_per_formula_unit": 0.0, "formation_energy_with_spin_orbit_eV_per_atom": -1.21, "band_gap_with_spin_orbit_eV": 0.56, "dimensions_of_bonding": 3, "is_polar": false, "nearest_neighbours_Å": {"Ir–O": 1.92, "Cu–O": 1.95, "Li–O": 2.06}, "neighbours": {"Li": "6 O (2 at 2.06, 2 at 2.17 and 2 at 2.20 Å) [LiO₆ octahedron, angles 78 to 102°]", "Cu": "6 O (2 at 1.95, 2 at 1.97 and 2 at 2.48 Å)", "Ir": "6 O (4 at 1.92 and 2 at 1.98 Å) [IrO₆ octahedron, angles 85 to 95°]", "O1": "2 Cu at 1.97 Å, 1 Ir at 1.98 Å and 2 Li at 2.20 Å", "O2": "1 Ir at 1.92 Å, 2 Cu at 1.95 and 2.48 Å and 2 Li at 2.06 and 2.17 Å"}, "shortest_distances_of_other_pairs_Å": {"Cu–Cu": 2.76, "Li–Cu": 2.88, "Cu–Ir": 2.88, "Li–Li": 3.04, "Li–Ir": 3.07}, "lowest_mixture_of_other_formulas": [{"formula": "Li4IrO5", "space_group": "P-1", "share_of_atoms": 0.413, "formation_energy_eV_per_atom": -1.764, "structure_is_by_analogy": true}, {"formula": "CuO", "space_group": "C2/c", "share_of_atoms": 0.364, "formation_energy_eV_per_atom": -0.813, "structure_is_from": "the Materials Project"}, {"formula": "LiIr3O8", "space_group": "P2_1/c", "share_of_atoms": 0.198, "formation_energy_eV_per_atom": -1.123, "structure_is_by_analogy": true}, {"formula": "O2", "share_of_atoms": 0.025}], "energy_above_that_mixture_meV_per_atom": 45}, "structure": {"cell": {"a": 5.607, "b": 8.53, "c": 5.304, "beta": 116.37}, "sites": [["Li", "4g", 0, 0.1816, 0], ["Cu", "4h", 0, 0.3382, 0.5], ["Ir", "2c", 0, 0, 0.5], ["O", "4i", 0.2298, 0, 0.3055], ["O", "8j", 0.2085, 0.1665, 0.7404]], "relaxed_in": "r²SCAN+U (U = 3 eV on Cu)", "before_relaxation": {"source": "a calculated one, made by putting other elements into a structure from the Materials Project or the Crystallography Open Database and relaxing it with the learned potential PET-OMat", "space_group": "C2/m", "cell": {"a": 5.59, "b": 8.641, "c": 5.362, "beta": 114}, "sites": [["Li", "4g", 0, 0.2039, 0], ["Cu", "4h", 0, 0.3372, 0.5], ["Ir", "2c", 0, 0, 0.5], ["O", "4i", 0.252, 0, 0.3229], ["O", "8j", 0.1942, 0.1763, 0.7356]]}}, "notes_on_the_results": {"notes": ["Through its 6 O, Li shares edges with 3 Li, 4 Cu and 2 Ir, and corners with 4 Cu and 2 Ir. Through its 6 O, Cu shares edges with 4 Li, 3 Cu and 3 Ir, and corners with 4 Li. Through its 6 O, Ir shares edges with 4 Li and 6 Cu, and corners with 4 Li.", "Occupations of the d shells' natural orbitals, out of 1 for each spin, with U = 3 eV on Cu: Cu, majority 1.00 × 3, 0.98 × 2 and minority 1.00, 0.99 × 2, 0.98, 0.39.", "The electrons with a U may settle in several states, and this is the lowest that a search found in this cell.", "The crystal has moments on Ir, which has no U, and in our tests on such compounds the gap in r²SCAN+U was typically a third of HSE06's."]}, "run_times": {"relaxation_and_ground_state": ["r²SCAN+U single point, 12 runs: from 13 s (11 atoms, 160 k-points, light settings) to 44 s (11 atoms, 160 k-points, spin-polarised, light settings) on 4 vCPUs (Intel Xeon), summing to 5.4 min.", "r²SCAN+U single point, 13 runs (spin-polarised): from 11 s to 33 s (both of those: 22 atoms, 100 k-points, light settings) on 16 vCPUs (Intel Xeon), summing to 4.0 min.", "r²SCAN+U search for the lowest filling of the orbitals, 2 runs (spin-polarised, light settings): 28 s (22 atoms, 12 k-points) and 30 s (11 atoms, 3×3×3 k-mesh) on 4 vCPUs (Intel Xeon).", "r²SCAN+U relaxation, 2 runs (spin-polarised): 31 s (22 atoms, 80 k-points, 7 steps) and 48 s (11 atoms, 392 k-points, 10 steps) on 16 vCPUs (Intel Xeon).", "r²SCAN+U single point with band energies, 4 runs (22 atoms, spin-polarised): from 12 s (54 k-points, bands at 9 k-points) to 48 s (180 k-points, bands at 38 k-points) on 16 vCPUs (Intel Xeon), summing to 2.1 min.", "r²SCAN+U+SOC single point with band energies, 2 runs (22 atoms, 54 k-points): 29 s (with a search for the band edges over many further k-points) and 75 s (bands at 9 k-points) on 16 vCPUs (Intel Xeon).", "Together these used 2.9 vCPU-hours."]}}